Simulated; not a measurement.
{"formula": "La5Ga2", "space_group": "C2/c", "property": "relaxed structure and formation energy", "method": {"name": "r²SCAN", "program": "dft", "known_error": "On alloys and other crystals with few anions or none in our tests, it missed measured formation enthalpies by 0.05 eV per atom and volumes by 1.5% on average. Its competing phases and elements may have used any of our builds. Put on one zero, their energies agreed within 0.13 meV per atom in nine of ten, but about one magnetic run in fifty ended in another state."}, "notes": ["DFT took every step of the relaxation. No distortion of lower symmetry was looked for, except any that an order of spins or orbitals brings, so the crystal may be unstable against one.", "The hull is built from a list of measured and predicted phases of these elements, in the same method. Most of those were relaxed by a learned potential and then loosely by DFT, which in a few left the potential's cell as it was.", "The states at the Fermi level are averaged over about 0.1 eV.", "A label such as La1 counts that element's sites, in the structure's order.", "The formation energy is relative to double hcp La and α-Ga."], "caution": "Some of these results are doubtful; see the notes after them.", "values": {"formation_energy_eV_per_atom": -0.387, "energy_above_hull_meV_per_atom": 44, "cohesive_energy_eV_per_atom": 4.01, "band_gap_eV": 0.0, "states_at_fermi_level_per_eV_per_atom": 0.87, "unenhanced_sommerfeld_coefficient_mJ_per_K2_per_mol_of_atoms": 2.06, "density_g_per_cm3": 5.96, "volume_Å3_per_atom": 33.2, "magnetic_order": "ferromagnetic", "kind_of_order_is_decided_in_this_method": false, "net_moment_μB_per_formula_unit": 1.28, "dimensions_of_bonding": 3, "is_polar": false, "nearest_neighbours_Å": {"La–Ga": 3.11}, "neighbours": {"La1": "4 Ga (2 at 3.11 and 2 at 3.17 Å) and 8 La at 3.69 to 3.94 Å", "La2": "4 Ga at 3.15 to 3.92 Å and 9 La at 3.73 to 4.11 Å", "La3": "3 Ga (1 at 3.21, 1 at 3.23 and 1 at 3.24 Å) and 8 La at 3.64 to 4.11 Å", "Ga": "9 La at 3.11 to 3.92 Å"}, "lowest_mixture_of_other_formulas": [{"formula": "La3Ga", "space_group": "P2_1/c", "share_of_atoms": 0.714, "formation_energy_eV_per_atom": -0.38, "structure_is_from": "our own calculations"}, {"formula": "La5Ga3", "space_group": "P4/ncc", "share_of_atoms": 0.286, "formation_energy_eV_per_atom": -0.557, "structure_is_from": "the Materials Project"}], "energy_above_that_mixture_meV_per_atom": 44, "lower_form_from_a_second_start": {"space_group": "C2/c", "cell": {"a": 16.955, "b": 5.654, "c": 9.014, "beta": 99.41}, "sites": [["La", "4e", 0, 0.3071, 0.25], ["La", "8f", 0.0993, 0.2662, 0.9456], ["La", "8f", 0.2226, 0.1374, 0.3408], ["Ga", "8f", 0.0946, 0.2258, 0.6008]]}}, "structure": {"cell": {"a": 16.864, "b": 6.596, "c": 8.441, "beta": 98.1}, "sites": [["La", "4e", 0, 0.1129, 0.25], ["La", "8f", 0.0916, 0.371, 0.9267], ["La", "8f", 0.221, 0.1018, 0.3194], ["Ga", "8f", 0.1051, 0.1884, 0.586]], "relaxed_in": "r²SCAN", "before_relaxation": {"source": "a calculated one from the Alexandria database", "space_group": "C2/c", "cell": {"a": 16.608, "b": 6.516, "c": 8.469, "beta": 97.91}, "sites": [["La", "4e", 0, 0.1232, 0.25], ["La", "8f", 0.0927, 0.3681, 0.9262], ["La", "8f", 0.2208, 0.112, 0.3126], ["Ga", "8f", 0.1041, 0.1858, 0.5843]]}}, "notes_on_the_results": {"notes": ["A second start reached a lower form with another magnetic state, so the kind of order isn't decided.", "Started from a learned potential's guess instead, DFT relaxes the crystal into another form, with space group C2/c and 30.44 Å³ per atom, which is 5 meV per atom lower, and which the energy above the hull doesn't count. That form has no moments.", "Neighbours in that form: La1 has 8 La at 3.29 to 3.93 Å and 6 Ga (2 at 3.33, 2 at 3.47 and 2 at 3.76 Å). La2 has 4 Ga at 3.10 to 3.25 Å and 6 La (3 at 3.29 to 3.45 and 3 at 3.89 to 3.93 Å). La3 has 7 La at 3.14 to 3.91 Å and 3 Ga (1 at 3.16, 1 at 3.47 and 1 at 3.48 Å). Ga has 10 La at 3.10 to 3.76 Å.", "The other values and the later notes are of the crystal, and not of that form.", "Another structure of this formula, one from Alexandria in space group Ibam, lies 3 meV per atom below the crystal, which counts as a tie, and its volume is about 8% smaller.", "The magnetic order is undecided, since a rougher run with opposed spins, which are slight within the atomic spheres, ended near or below parallel spins and wasn't followed up. DFT often gives a metal weak moments that the real one lacks, so this one's may not be real.", "In its magnetic order, a distortion strains the crystal by up to 0.2% and shifts atoms by up to 0.02 Å, which is averaged out in the structure that is given."]}, "run_times": {"relaxation_and_ground_state": ["The learned potential PET-MAD, first guess at the structure, which DFT may not use (14 atoms): 12 s on 4 vCPUs (AMD EPYC).", "r²SCAN single point, 2 runs (14 atoms, 24 k-points, spin-polarised): 80 s to 1.8 min each on 4 vCPUs (Intel Xeon).", "r²SCAN single point, 27 runs: from 15 s (14 atoms, 100 k-points, light settings) to 8.5 min (14 atoms, 100 k-points, spin-polarised, light settings) on 16 vCPUs, summing to 39 min.", "r²SCAN relaxation, 5 runs (14 atoms): from 58 s (100 k-points, 8 steps) to 8.2 min (216 k-points, spin-polarised, 4 steps) on 16 vCPUs (Intel Xeon), summing to 13 min.", "r²SCAN single point with band energies (14 atoms, 216 k-points, bands at 301 k-points, spin-polarised): 6.5 min on 16 vCPUs (Intel Xeon).", "Together these used 16 vCPU-hours."]}}